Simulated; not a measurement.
{"film": "amorphous In–Zn oxide (In:Zn = 1:3)", "defect": "one added H", "series": "Added H atoms in amorphous In–Zn oxide (In:Zn = 1:3), from site to site", "method": "Plane-wave PAW DFT in our DFT code, at the one k-point (¼, ¼, ¼) and at the film's own fixed lattice. r²SCAN found the structures, with the middle of a smooth cutoff at 330 eV in the searches and then at 540 eV. HSE06, DD-PBE0 and HISS are single points at those structures, at 510 eV. DD-PBE0 has 1/ε∞ = 0.252 of exact exchange, by the film's calculated ε∞, and HISS is a double range-separated hybrid. An even number of electrons was relaxed without spin, and then tested for a lower magnetic state in r²SCAN, but in the hybrids only at saddles with a narrow gap. \"HSE06, relaxed\" is no single point, but has each structure converged again in HSE06. At each charge DFT relaxed starting structures about the site, and for a full shell that stayed there a learned potential proposed more. The lowest form at the site was taken, which needn't be the lowest in the cell. Where hops were searched, it then settled, step by step, into any lower minimum that it reaches with its electrons kept, either over less than 0.2 eV or, if that minimum is no hop away, by a way no higher than its lowest hop. Values are for the settled form unless they say otherwise. H was searched throughout one sphere, of radius 3.5 Å about an O, so its forms lie at different places. At +1 it's a hydroxyl. At −1 it was searched as H⁻ on metal, and separately as a hydroxyl beside two electrons that metals trap within 4.2 Å of the H, and a level takes the lower of those in each method unless it says otherwise. That second search mostly began by drawing two metals together as the O between them made way. It had no learned potential, hops or settling, so how fast its form arises is unknown, and charge 0 wasn't started from it. A formation energy has the Fermi level at the conduction edge, counts O from ½O₂ and H from ½H₂ at rest, and has Kumagai and Oba's correction for a charge's images. A level (q/q′) is the Fermi level at which those charges tie. Levels are counted from the same method's conduction edge in the perfect cell, with its atoms at rest, so a negative one is in the gap and a positive one in the band. That edge is at Γ, from a 2×2×2 mesh. Electrons that spread over more than a quarter of the atoms are the band's, and give no value. Atoms' shares and charges, lengths and harmonic wavenumbers are r²SCAN's. A free energy adds the ideal gas and three modes for each atom that comes or goes, and no other change in the film's vibrations or edges. To see whether the glass itself had relaxed, each full shell's form was undone, with any missing O put back in the best of up to 25 holes. A form one hop away wasn't, and may include such a gain. It's the end of one of the lowest few hops, and others may end lower. In, Ga and Zn count as bonded to O within 2.65, 2.35 and 2.5 Å, and to H within 2.45, 2.2 and 2.25. A bond to O is broken or made if it passes that by 0.15 Å on both sides. Coordinates are in Å from the O, the vacant site, the H or the middle of two H.", "film's_making": "The film is modelled by 7 cubic, periodic and stoichiometric cells of 153 atoms, with no surface and no hydrogen of their own. A learned potential cooled each from a melt, at 30 K/ps from 1,900 to 700 K, at no pressure. Most compositions were cooled more slowly, but those like this one then tend to crystallise. 3 more of this film's cells were dropped for beginning to crystallise. r²SCAN relaxed the cells to zero pressure, though a cube keeps a shear stress of about 1 GPa, and aged them: it put a vacancy (neutral, and +2) or a proton at each O, or a hydride beside each metal atom, relaxed, undid that and relaxed again, and kept any form that was over 0.04 eV lower with no O–O or metal–metal bond. A wider search can still find lower ones. A sputtered or ALD film isn't made so, and its structure may differ.", "known_errors": "At 34 sites r²SCAN's search was repeated with twice the effort and another seed. Of their 60 forms, 49 kept their energy within 0.05 eV. Seven came out lower, by up to 0.4 eV (about 30% of r²SCAN's gap), and four higher, by up to 0.75. Forms in five compositions were relaxed again in cells eight times as large, in r²SCAN at the lower cutoff and with no new search. Some bare vacancies then gave their electrons to the band, and fell by 0.4 to 1.5 eV (30% of r²SCAN's gap or more), so the small cell can hold forms that a film wouldn't. They were all three neutral ones whose filled level lay within 0.3 eV of the conduction edge, three of 13 from there to 0.7, and seven of nine at +1 within 0.6, but none of 13 deeper forms. With electrons kept at the defect, 39 levels moved by 0.05 eV (root mean square; 4% of that gap), and 81 formation energies by 0.06, but 20 others, in which more than five atoms move over 0.5 Å, by 0.18 (15%). At the same structures, 16 r²SCAN levels differed in VASP by 0.04 eV, and 40 formation energies by 0.07 (root mean squares; 3 and 5% of the gap). From each method's conduction edge, 29 levels lay on average 0.57 eV higher in r²SCAN than in the RPA with G₀W₀'s edge, and 0.40 higher in HSE06 (19 and 14% of G₀W₀'s gap). DD-PBE0's and HISS's differed from the RPA's by 2 and 5% of it (root mean squares), though their gaps are 17% wider. Those tests were made before the hydroxyl was searched at −1. With about twice the starts its energy stayed within 0.05 eV at 17 of 24 sites, fell at six, by up to 0.3 eV (about 25% of r²SCAN's gap), and rose at one, by 0.4. A site then also starts from the whole cell's other minima, which lowered about one in eight, by a median of 0.3 eV and up to 1.2. Others may be missed by as much. In cells eight times as large, 20 forms with two electrons trapped beside one H were relaxed again too. Five of the nine whose filled level lay over r²SCAN's conduction edge or within 0.3 eV of it gave them to the band, but none of 11 deeper ones. With their electrons kept, their levels moved by 0.05 eV (root mean square; 3% of r²SCAN's gap). With the hydroxyl, 13 r²SCAN levels differed in VASP by 0.02 eV (2% of the gap), and 11 lay on average 0.57 eV over the RPA's, HSE06's 0.36 over, DD-PBE0's 0.04 under and HISS's 0.06 over (19, 12, 1 and 2% of G₀W₀'s gap). The correction for images puts its whole charge at the H, which by a model of two point charges lowers its level by about 0.02 eV.", "lab_check": "We found no measured thermodynamic level or formation energy of this defect in an amorphous film, so those and their trends with composition are unchecked. r²SCAN and HSE06 make H a shallow donor in crystalline ZnO, In₂O₃ and β-Ga₂O₃, as H or muonium is observed to be, while DD-PBE0 and HISS put its (+1/−1) level 0.3 eV under β-Ga₂O₃'s conduction edge. In dense amorphous InGaZnO₄ each method makes the lowest H⁺ stabler than the lowest H⁻ up to the conduction edge, in all eight cells, and in HSE06 no neutral atom was stable at any of 58 sites, as measured carriers and muons imply. A hydroxyl beside two trapped electrons, which was searched after that check, is stabler than the cell's lowest H⁺ at the edge in one of them in DD-PBE0 and HISS, and in none in r²SCAN or HSE06. With no bar set, H⁻'s filled level there (at the 50 or so sites where it stood out from the valence band) was on average 27% shallower in HSE06 than a measured state that grows with H but may be OH's, and 3 to 6% deeper in HISS and DD-PBE0. Five of hydrogen's harmonic wavenumbers in crystalline ZnO and In₂O₃ were 5.3% from measured ones in r²SCAN (root mean square, with the stretches' anharmonicity taken out), which just misses our bar of 5%. HSE06's gap of amorphous InGaZnO₄ is 21% under measured ones, and DD-PBE0's and HISS's are 8 to 9% over.", "cell": {"atoms": "In18 Zn54 O81", "side_Å": 12.27, "film's_density_g/cm³": 6.03}, "site": "cell 2, site 113, an O that was chosen at random, apart from its cell's others", "cell's_gap_eV": {"r²SCAN": 0.87, "HSE06": 1.97, "DD-PBE0": 2.68, "HISS": 2.86, "HSE06, relaxed": 2.02}, "calculated_static_permittivity_in_the_correction": 13.3, "charges": [{"charge": "+1", "starting_structures": "56, of which 12 went to another place or bonding", "hydrogen_is": "a hydroxyl", "hydrogen": [{"nearest_O_Å": 0.996, "next_O_Å": 1.75, "between_those_O_Å": 2.74, "nearest_O's_metals": "Zn at 1.98 Å (4 O), In at 2.17 Å (5 O), Zn at 2.33 Å (5 O)", "Bader_charge_e": 0.61}], "from_the_chosen_site_Å": 3.18, "film's_change": {"furthest_move": "O by 0.62 Å", "move_over_0.5_Å": "1 O", "bonds_broken": "1 In–O and 1 Zn–O"}, "atoms_within_3.5_Å_xyz": "H 0.00 0.00 0.00; O -0.33 0.83 0.44; O 0.80 -1.28 -0.89; Zn -0.53 0.52 2.38; In -1.94 1.46 -0.87; Zn 1.81 1.68 0.80; Zn 1.98 -0.01 -1.67; Zn 1.41 -2.11 0.72; O 0.30 -1.36 2.25; Zn -1.54 -1.88 1.62; O 1.73 1.96 -1.33; Zn -2.21 -1.85 -1.38; O -0.93 1.52 -2.69; O 1.25 1.36 2.80; O -3.16 -0.21 -1.31", "H's_wavenumbers_cm⁻¹": [3117, 1118, 974], "formation_energy_eV": {"r²SCAN": -0.91, "HSE06": -0.78, "DD-PBE0": -0.47, "HISS": -0.43, "HSE06, relaxed": -0.76}, "of_which_the_images'_correction_in_r²SCAN_eV": 0.1, "to_add_for_a_free_energy_eV": {"for its H, against 0.05 bar of H₂": {"100 °C": 0.44, "250 °C": 0.57}}}, {"charge": "0", "searched_without": "any start from the hydroxyl beside trapped electrons, which with one electron may be a form too, and the lowest", "starting_structures": "3, of which 3 gave electrons to the conduction band", "no_form": "r²SCAN found none here, and the hybrids weren't tried."}, {"charge": "−1", "searched_as": "H⁻ on metal", "starting_structures": "45, of which 8 went to another place or bonding and 13 gave electrons to the conduction band", "hydrogen_is": "H on metal", "hydrogen": [{"nearest_O_Å": 2.496, "its_metals": "Zn at 1.77 Å (4 O), Zn at 1.90 Å (4 O), In at 2.10 Å (5 O)", "Bader_charge_e": -0.45}], "from_the_chosen_site_Å": 3.46, "film's_change": {"furthest_move": "Zn by 0.40 Å", "bonds_made": "1 Zn–O"}, "atoms_within_3.5_Å_xyz": "H 0.00 0.00 0.00; Zn -0.32 -0.95 1.46; Zn -0.93 -1.06 -1.27; In -0.51 1.93 -0.64; O -2.04 0.53 -1.33; O 2.24 -0.64 -1.00; O 1.03 2.23 0.80; O -0.77 -2.49 0.21; O -2.08 -0.24 1.87; O 1.56 -0.48 2.30; Zn 2.56 -1.23 0.75; Zn 0.77 1.40 2.49; O 0.33 -1.06 -2.92; O -2.16 2.43 0.62; O 0.28 2.18 -2.59; In -3.38 0.46 0.37", "H's_wavenumbers_cm⁻¹": [1165, 975, 785], "highest_filled_Kohn–Sham_level_with_over_8%_on_H,_where_near_or_over_the_valence_edge_eV": {"r²SCAN": -0.47, "HSE06": -1.36, "DD-PBE0": -2.06, "HISS": -2.12, "HSE06, relaxed": -1.42}, "formation_energy_eV": {"r²SCAN": 1.37, "HSE06": 1.27, "DD-PBE0": 0.95, "HISS": 0.92, "HSE06, relaxed": 1.24}, "of_which_the_images'_correction_in_r²SCAN_eV": 0.1, "to_add_for_a_free_energy_eV": {"for its H, against 0.05 bar of H₂": {"100 °C": 0.3, "250 °C": 0.42}}}, {"charge": "−1", "searched_as": "a hydroxyl beside two trapped electrons", "starting_structures": "97, of which 72 gave electrons to the conduction band and 2 went to another place or bonding", "hydrogen_is": "a hydroxyl", "hydrogen": [{"nearest_O_Å": 1.01, "next_O_Å": 1.5, "between_those_O_Å": 2.5, "nearest_O's_metals": "Zn at 2.00 Å (3 O), Zn at 2.02 Å (5 O), In at 2.16 Å (6 O)", "Bader_charge_e": 0.63}], "trapped_electrons": {"of_the_highest_filled_level": "Zn with 3 O has 17% (and gains 0.46 e), Zn with 3 O has 14% (and gains 0.37 e), In with 5 O has 8% (and gains 0.28 e)", "closest_of_those_metals": "Zn–Zn at 2.57 Å, against 3.17 in the perfect film"}, "from_the_chosen_site_Å": 3.38, "film's_change": {"furthest_move": "O by 2.63 Å", "move_over_0.5_Å": "1 O and 1 Zn", "bonds_broken": "1 In–O and 2 Zn–O", "bonds_made": "1 In–O and 1 Zn–O"}, "atoms_within_3.5_Å_xyz": "H 0.00 0.00 0.00; O -0.94 0.20 0.31; O 1.31 -0.44 -0.58; Zn 1.68 -1.05 1.19; Zn -2.05 -0.86 -1.01; In -1.51 2.20 -0.30; Zn -1.81 -0.67 1.88; Zn 2.24 1.06 -1.24; O 0.06 2.51 1.18; O -0.66 -0.87 -2.59; O 0.75 -0.24 2.73; In 1.04 -2.02 -1.97; O -2.01 -2.25 0.61; Zn -0.19 1.52 2.80; Zn 0.06 0.84 -3.12; O -3.09 0.78 -1.02; O -0.70 2.39 -2.24", "H's_wavenumbers_cm⁻¹": [2779, 1169, 1014], "trapped_electrons'_Kohn–Sham_level_eV": {"r²SCAN": -0.04, "HSE06": -0.56, "DD-PBE0": -1.22, "HISS": -1.02, "HSE06, relaxed": -0.63}, "formation_energy_eV": {"r²SCAN": 1.54, "HSE06": 1.37, "DD-PBE0": 1.07, "HISS": 1.15, "HSE06, relaxed": 1.33}, "of_which_the_images'_correction_in_r²SCAN_eV": 0.09, "to_add_for_a_free_energy_eV": {"for its H, against 0.05 bar of H₂": {"100 °C": 0.43}}, "relaxed_at_+1,_in_r²SCAN_at_the_lower_cutoff": {"over_the_form_given_at_+1_eV": 1.21, "film's_furthest_atom_from_its_first_place_Å": 2.56}}], "level_(+1/−1)_from_the_conduction_edge_eV": {"r²SCAN": 1.14, "HSE06": 1.02, "DD-PBE0": 0.71, "HISS": 0.68, "HSE06, relaxed": 1.0}, "that_level_with_each_form_at_−1_eV": {"searched as H⁻ on metal": {"r²SCAN": 1.14, "HSE06": 1.02, "DD-PBE0": 0.71, "HISS": 0.68, "HSE06, relaxed": 1.0}, "searched as a hydroxyl beside two trapped electrons": {"r²SCAN": 1.23, "HSE06": 1.07, "DD-PBE0": 0.77, "HISS": 0.79, "HSE06, relaxed": 1.05}}, "stable_charge_at_the_conduction_edge,_before_any_hop": {"r²SCAN": "+1", "HSE06": "+1", "DD-PBE0": "+1", "HISS": "+1", "HSE06, relaxed": "+1"}, "those_methods_agree_on_it": true, "notes": ["In the second form at −1, in r²SCAN, the highest filled level lies over the conduction edge or within 0.3 eV of it, so in a larger cell the band may take its electrons."], "note_on_the_runs": "A run of rough relaxations has up to four, with the time of all and the steps of the longest.", "run_times": ["rough r²SCAN relaxations of a search, in our DFT code, 33 runs (153 to 154 atoms): 42 to 440 s each on 8 vCPUs (AMD EPYC, Intel Xeon).", "relaxations with a learned potential, and not DFT, 2 runs (154 atoms): 6 to 7 s each on one shared H100.", "r²SCAN relaxation and single point, in our DFT code, 5 runs (153 to 154 atoms): 137 to 289 s each on 8 vCPUs (AMD EPYC, Intel Xeon).", "single points in HSE06, DD-PBE0, HISS, with the search for lower states, in our DFT code, 3 runs (153 to 154 atoms): 33 to 34 s each on one H200.", "HSE06 relaxation and single point, in our DFT code, 3 runs (153 to 154 atoms): 19 to 26 s each on one H200.", "r²SCAN force constants by finite differences, in our DFT code, 3 runs (154 atoms): 199 to 397 s each on 8 vCPUs (AMD EPYC).", "the molecule H₂ in each method, in our DFT code (2 atoms): 55 s on one H200.", "rough r²SCAN relaxations of a search, in our DFT code, 27 runs (153 to 154 atoms): 124 to 1,927 s each on 4 vCPUs (AMD EPYC, Intel Xeon).", "single points in HSE06, DD-PBE0, HISS, with the search for lower states, in our DFT code (154 atoms): 1,087 s on 16 vCPUs (Intel Xeon).", "HSE06 relaxation and single point, in our DFT code (154 atoms): 839 s on 16 vCPUs (Intel Xeon).", "r²SCAN relaxation and single point, in our DFT code (153 atoms): 11 s on one H200.", "single points in r²SCAN, HSE06, DD-PBE0, HISS, with the search for lower states, in our DFT code (153 atoms): 89 s on one H200.", "single points in HSE06, with the search for lower states, in our DFT code (153 atoms): 28 s on one H200."]}